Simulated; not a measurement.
{"material": "amorphous Hf₀.₆La₀.₄O₁.₈ on monolayer WSe₂", "family": "amorphous insulators on monolayer channels", "design": {"channel": "WSe2", "host": "Hf", "guest": "La", "share": 0.4, "nitrogen": 0}, "what": "one periodic stack of amorphous Hf₀.₆La₀.₄O₁.₈ and monolayer WSe₂, with two interfaces", "formula": "Hf24La16W12H8O76Se24", "method": "A stack is periodic, with one perfect trigonal prismatic sheet of 12 formula units between the two faces of a film of the insulator. The film was melted and quenched alone by the learned potential PET-MAD, with every mass set to 25 u, and four hydrogens on each face, which extra anions balance (two H₂O in an oxide). Restraints kept it within 21 Å, the anions apart, and each hydrogen on an anion near its face. That potential, with D3's dispersion, laid the sheet on the film and set the stack's height. Then r²SCAN+rVV10 relaxed its atoms for up to about eight steps at Γ, and r²SCAN at one other k-point lined up the sheet and the film's middle by the potentials at their atoms. The insulator's edges are medians over 6 cells of the glass alone, which PET-MAD quenched and r²SCAN relaxed. They are from PBE0 with 1/ε∞ of exact exchange, in one snapshot of PET-MAD's zero-point and 300 K vibrations. The sheet is cut from the 2H crystal, as r²SCAN+rVV10 relaxes that. Its edges are the free sheet's in HSE06, each moved as spin–orbit coupling moves r²SCAN's. The code is our DFT code, but for the crystal, the spin–orbit shifts and the glass's ε∞, which are VASP's.", "check_against_measurements": {"summary": "This method failed its check, against 20 barriers for holes by photoemission on MoS₂ and WS₂ of one or more layers. A change of insulator was 1.31 eV off (root mean square), where 0.5 was allowed and predicting no change gives 1.28. The values were 1.0 eV off, and the worst, one each of TiO₂ and ZnO, 2.5 eV. Three changes of channel on silica were 0.95 eV off, against 0.57. Six conduction edges by internal photoemission were from 0.4 eV too low to 1.4 eV too high. These figures are from before hydrogen was tethered to the anions in the melt. The channel's gap, which the barrier for electrons subtracts, is unchecked, as are the density, the permittivity and the bonds.", "properties": {}}, "caveats": ["The barriers rest on the dipoles of the film's faces, which the potential and the assumed amount of hydrogen set, and the standard errors leave that out. The potential feels no long-range field, and nothing keeps a film unpolarised. So a stack's barriers are for the film's middle, between faces whose own can differ by 2 eV. An insulator that is grown on a sheet may meet it quite differently, and its screening of the sheet's gap isn't included.", "A stack has a gap if r²SCAN gives it over 0.3 eV at its one k-point. The others are averaged in, and the mean is unsound if they are the majority.", "By our own rule, a cell is partly crystallised if its cations' strongest Bragg peak is over half a perfect crystal's. Glassy ones have 0.15 to 0.4 of it, and some lie between.", "The hybrid's gaps of these glasses can miss those of real films by about 2 eV either way. Silica's is 9.9 eV against a measured 8.9 (Afanas'ev and Stesmans, 2000).", "The quick quench leaves defects in some films, such as molecules of water, or silicon with under four anions."], "this_stack": {"electron_barrier_ev": 2.493, "hole_barrier_ev": 1.579, "r2scan_gap_at_one_k_point_ev": 2.26}, "mean_of_all_stacks": {"electron_barrier_ev": 2.407, "hole_barrier_ev": 1.665, "percent_with_a_gap": 100.0}, "partly_crystallised": false, "strongest_bragg_peak_of_the_cations": 0.322, "closest_pair_across_without_hydrogen": {"atoms": "Se–O", "angstrom": 3.07}, "hydrogens_on_no_anion": 0, "quench_ps": 15.3, "structure_from_learned_potential": {"lattice_angstrom": [[11.424, 0.0, 0.0], [-5.712, 9.894, 0.0], [0.0, 0.0, 24.216]], "sites_fractional": [["W", 0.1457, 0.6471, 0.0882], ["Se", 0.8128, 0.3149, 0.0175], ["Se", 0.8141, 0.3147, 0.1558], ["W", 0.3137, 0.9833, 0.0872], ["Se", 0.979, 0.6471, 0.0194], ["Se", 0.9795, 0.649, 0.156], ["W", 0.1477, 0.1489, 0.0859], ["Se", 0.8152, 0.8159, 0.0173], ["Se", 0.8162, 0.8172, 0.1536], ["W", 0.3132, 0.4804, 0.0858], ["Se", 0.9812, 0.1497, 0.0171], ["Se", 0.9811, 0.1495, 0.1542], ["W", 0.4817, 0.8157, 0.0868], ["Se", 0.147, 0.482, 0.0182], ["Se", 0.1465, 0.4797, 0.1553], ["W", 0.4809, 0.3149, 0.0867], ["Se", 0.1481, 0.982, 0.0173], ["Se", 0.1471, 0.9831, 0.1555], ["W", 0.6483, 0.6487, 0.0859], ["Se", 0.3151, 0.3149, 0.0172], ["Se", 0.3135, 0.3149, 0.1549], ["W", 0.8148, 0.9833, 0.0856], ["Se", 0.481, 0.6489, 0.0177], ["Se", 0.4786, 0.6463, 0.1534], ["W", 0.6473, 0.149, 0.0867], ["Se", 0.3133, 0.8144, 0.0209], ["Se", 0.3144, 0.8157, 0.1559], ["W", 0.8125, 0.48, 0.0873], ["Se", 0.4803, 0.1479, 0.0179], ["Se", 0.481, 0.1491, 0.1558], ["W", 0.9823, 0.8168, 0.0863], ["Se", 0.6474, 0.4811, 0.0179], ["Se", 0.6464, 0.4829, 0.1558], ["W", 0.9792, 0.315, 0.0861], ["Se", 0.6464, 0.9819, 0.0174], ["Se", 0.6486, 0.9822, 0.155], ["Hf", 0.2531, 0.596, 0.5151], ["Hf", 0.5276, 0.8457, 0.3998], ["O", 0.2771, 0.4674, 0.4559], ["O", 0.7275, 0.3018, 0.4243], ["O", 0.1095, 0.5765, 0.4573], ["O", 0.2034, 0.0007, 0.3559], ["O", 0.3423, 0.5603, 0.644], ["O", 0.9735, 0.0664, 0.8543], ["O", 0.8369, 0.8044, 0.8345], ["O", 0.4825, 0.4149, 0.524], ["O", 0.6384, 0.0602, 0.7166], ["Hf", 0.441, 0.8934, 0.8428], ["O", 0.3464, 0.0209, 0.5701], ["O", 0.2687, 0.3502, 0.8529], ["Hf", 0.247, 0.8554, 0.6337], ["O", 0.2924, 0.2054, 0.4547], ["O", 0.9693, 0.0465, 0.2794], ["O", 0.9607, 0.0299, 0.6253], ["La", 0.5551, 0.1516, 0.6356], ["O", 0.4336, 0.903, 0.6538], ["O", 0.1143, 0.1914, 0.7065], ["Hf", 0.16, 0.1031, 0.6378], ["Hf", 0.9401, 0.354, 0.5777], ["O", 0.7844, 0.2068, 0.6187], ["O", 0.2459, 0.0695, 0.8716], ["La", 0.1835, 0.4932, 0.3698], ["O", 0.3001, 0.5108, 0.2845], ["Hf", 0.1063, 0.1119, 0.3402], ["O", 0.5986, 0.8607, 0.8513], ["O", 0.4078, 0.7711, 0.4719], ["La", 0.8777, 0.1366, 0.686], ["O", 0.0413, 0.3816, 0.6579], ["O", 0.9362, 0.9304, 0.373], ["O", 0.9176, 0.9244, 0.4812], ["La", 0.8449, 0.6061, 0.812], ["O", 0.3403, 0.8889, 0.9061], ["La", 0.0455, 0.2957, 0.8256], ["Hf", 0.8019, 0.8802, 0.3094], ["O", 0.6242, 0.5403, 0.787], ["La", 0.8371, 0.7955, 0.661], ["La", 0.7313, 0.5019, 0.5594], ["O", 0.4658, 0.1105, 0.4689], ["O", 0.3161, 0.8758, 0.7775], ["O", 0.4383, 0.7227, 0.7452], ["O", 0.5426, 0.364, 0.6313], ["O", 0.2158, 0.883, 0.4665], ["O", 0.3983, 0.4117, 0.7276], ["Hf", 0.2226, 0.3968, 0.6875], ["La", 0.5063, 0.5282, 0.3151], ["O", 0.2977, 0.0521, 0.6751], ["O", 0.8578, 0.3361, 0.7353], ["O", 0.9527, 0.4253, 0.3687], ["O", 0.4383, 0.6082, 0.5392], ["O", 0.661, 0.0296, 0.4371], ["Hf", 0.3885, 0.2019, 0.5218], ["La", 0.7915, 0.1908, 0.3625], ["Hf", 0.0441, 0.933, 0.8513], ["O", 0.183, 0.1125, 0.5516], ["Hf", 0.5651, 0.8653, 0.6926], ["O", 0.7498, 0.8998, 0.7374], ["Hf", 0.6899, 0.1874, 0.4945], ["O", 0.8593, 0.406, 0.5128], ["O", 0.5705, 0.2663, 0.7328], ["O", 0.9108, 0.502, 0.6134], ["O", 0.4476, 0.6415, 0.3798], ["La", 0.3271, 0.0895, 0.7706], ["O", 0.2481, 0.7554, 0.5608], ["Hf", 0.4479, 0.4953, 0.6031], ["O", 0.0948, 0.9453, 0.7763], ["Hf", 0.7798, 0.9415, 0.818], ["O", 0.6089, 0.2002, 0.3169], ["O", 0.7973, 0.5915, 0.4691], ["O", 0.5987, 0.26, 0.5466], ["O", 0.8136, 0.5648, 0.7093], ["Hf", 0.8303, 0.76, 0.4227], ["O", 0.6814, 0.9392, 0.3385], ["O", 0.6475, 0.7401, 0.4557], ["La", 0.1549, 0.6745, 0.9101], ["O", 0.523, 0.0919, 0.825], ["O", 0.9842, 0.7092, 0.4031], ["O", 0.822, 0.7427, 0.5713], ["Hf", 0.2345, 0.678, 0.7593], ["O", 0.2985, 0.2618, 0.3254], ["Hf", 0.9588, 0.5099, 0.6946], ["O", 0.0347, 0.5946, 0.7751], ["La", 0.4336, 0.2027, 0.3804], ["O", 0.7494, 0.3604, 0.8416], ["O", 0.0522, 0.2254, 0.3864], ["O", 0.7332, 0.6988, 0.3497], ["O", 0.1572, 0.6853, 0.6815], ["Hf", 0.9105, 0.5057, 0.4358], ["Hf", 0.4808, 0.5452, 0.458], ["Hf", 0.5893, 0.4505, 0.709], ["O", 0.2802, 0.3099, 0.622], ["O", 0.0092, 0.4293, 0.8885], ["Hf", 0.3912, 0.9239, 0.5082], ["O", 0.0804, 0.8789, 0.6261], ["O", 0.8157, 0.1357, 0.8027], ["O", 0.1243, 0.4111, 0.546], ["O", 0.298, 0.6758, 0.841], ["La", 0.0974, 0.2213, 0.485], ["O", 0.2002, 0.4746, 0.7608], ["O", 0.0249, 0.7537, 0.878], ["O", 0.39, 0.8887, 0.377], ["La", 0.4362, 0.556, 0.8056], ["Hf", 0.1893, 0.8351, 0.3864], ["Hf", 0.6879, 0.208, 0.778], ["O", 0.6108, 0.6041, 0.6541], ["O", 0.6507, 0.7346, 0.2581], ["O", 0.5189, 0.4433, 0.401], ["La", 0.0472, 0.8651, 0.5301], ["O", 0.6819, 0.8801, 0.6303], ["O", 0.1594, 0.6824, 0.331], ["La", 0.7282, 0.9102, 0.5344], ["O", 0.8688, 0.1813, 0.5169], ["O", 0.5801, 0.0083, 0.5419], ["H", 0.6087, 0.7605, 0.2299], ["H", 0.065, 0.6282, 0.3214], ["H", 0.5761, 0.1547, 0.282], ["H", 0.2539, 0.4522, 0.2537], ["H", 0.2937, 0.0334, 0.8927], ["H", 0.2775, 0.2827, 0.8738], ["H", 0.68, 0.3236, 0.8695], ["H", 0.9137, 0.3997, 0.8837]]}, "structure_after_r2scan": {"lattice_angstrom": [[11.424, 0.0, 0.0], [-5.712, 9.894, 0.0], [0.0, 0.0, 24.216]], "sites_fractional": [["W", 0.1493, 0.587, 0.0861], ["Se", 0.815, 0.2554, 0.0151], ["Se", 0.8162, 0.2543, 0.1536], ["W", 0.3162, 0.9225, 0.0853], ["Se", 0.9806, 0.5873, 0.0179], ["Se", 0.9818, 0.5884, 0.1543], ["W", 0.1493, 0.0885, 0.084], ["Se", 0.8168, 0.7553, 0.0153], ["Se", 0.8175, 0.7569, 0.1534], ["W", 0.3151, 0.4212, 0.0846], ["Se", 0.9832, 0.0888, 0.0144], ["Se", 0.9833, 0.0893, 0.1526], ["W", 0.4837, 0.7546, 0.0853], ["Se", 0.1501, 0.4228, 0.0154], ["Se", 0.1481, 0.4194, 0.1541], ["W", 0.4821, 0.2552, 0.0849], ["Se", 0.1503, 0.9216, 0.0154], ["Se", 0.1495, 0.9232, 0.1541], ["W", 0.6502, 0.5889, 0.0848], ["Se", 0.3162, 0.2555, 0.0153], ["Se", 0.3146, 0.2545, 0.1538], ["W", 0.817, 0.9226, 0.0839], ["Se", 0.4831, 0.5884, 0.0158], ["Se", 0.4818, 0.5861, 0.1535], ["W", 0.6486, 0.0897, 0.0841], ["Se", 0.317, 0.7546, 0.0181], ["Se", 0.3167, 0.7552, 0.1547], ["W", 0.8142, 0.4201, 0.0853], ["Se", 0.4811, 0.0886, 0.0155], ["Se", 0.4828, 0.0892, 0.154], ["W", 0.9834, 0.7568, 0.085], ["Se", 0.6488, 0.4213, 0.0159], ["Se", 0.6485, 0.4218, 0.1542], ["W", 0.9825, 0.2553, 0.0837], ["Se", 0.6486, 0.9218, 0.0154], ["Se", 0.6513, 0.9253, 0.1524], ["Hf", 0.2541, 0.6166, 0.5152], ["Hf", 0.5289, 0.8665, 0.4006], ["O", 0.2781, 0.4885, 0.4558], ["O", 0.729, 0.3213, 0.4251], ["O", 0.1092, 0.5969, 0.4574], ["O", 0.203, 0.02, 0.3578], ["O", 0.3444, 0.5802, 0.6458], ["O", 0.9716, 0.0826, 0.8542], ["O", 0.8368, 0.8213, 0.8307], ["O", 0.4832, 0.4348, 0.5238], ["O", 0.6374, 0.0781, 0.7164], ["Hf", 0.4418, 0.9112, 0.8449], ["O", 0.3463, 0.0385, 0.5706], ["O", 0.2665, 0.3656, 0.8541], ["Hf", 0.246, 0.8738, 0.6337], ["O", 0.295, 0.2272, 0.4547], ["O", 0.9683, 0.0686, 0.2798], ["O", 0.9597, 0.0501, 0.6231], ["La", 0.5539, 0.169, 0.6354], ["O", 0.4306, 0.9199, 0.6554], ["O", 0.1125, 0.2089, 0.7064], ["Hf", 0.1583, 0.1219, 0.638], ["Hf", 0.942, 0.3755, 0.5784], ["O", 0.7839, 0.2276, 0.6179], ["O", 0.2434, 0.084, 0.8719], ["La", 0.1836, 0.5126, 0.37], ["O", 0.2887, 0.5021, 0.2844], ["Hf", 0.1053, 0.1302, 0.3408], ["O", 0.6004, 0.8799, 0.852], ["O", 0.4093, 0.7905, 0.4723], ["La", 0.8763, 0.1545, 0.6854], ["O", 0.0409, 0.4008, 0.6583], ["O", 0.9347, 0.9511, 0.3729], ["O", 0.9197, 0.944, 0.4806], ["La", 0.8411, 0.619, 0.8124], ["O", 0.3409, 0.9025, 0.9093], ["La", 0.0441, 0.3142, 0.826], ["Hf", 0.8018, 0.9007, 0.3092], ["O", 0.62, 0.5511, 0.7886], ["La", 0.8357, 0.8134, 0.6615], ["La", 0.731, 0.5202, 0.5598], ["O", 0.4655, 0.1287, 0.469], ["O", 0.3153, 0.8932, 0.7804], ["O", 0.4389, 0.7411, 0.7458], ["O", 0.5402, 0.3818, 0.6312], ["O", 0.2152, 0.901, 0.4671], ["O", 0.3965, 0.426, 0.7277], ["Hf", 0.2216, 0.4145, 0.6875], ["La", 0.5091, 0.5518, 0.3161], ["O", 0.2978, 0.072, 0.6751], ["O", 0.8578, 0.3562, 0.7361], ["O", 0.9525, 0.4467, 0.3685], ["O", 0.4378, 0.6269, 0.5397], ["O", 0.6623, 0.0492, 0.4379], ["Hf", 0.3892, 0.2211, 0.522], ["La", 0.7943, 0.2104, 0.3635], ["Hf", 0.0422, 0.9505, 0.8493], ["O", 0.1848, 0.1323, 0.5516], ["Hf", 0.5639, 0.8821, 0.6925], ["O", 0.7482, 0.9178, 0.7367], ["Hf", 0.6915, 0.207, 0.4955], ["O", 0.8602, 0.4263, 0.5134], ["O", 0.5707, 0.2831, 0.7326], ["O", 0.9125, 0.5232, 0.6142], ["O", 0.448, 0.6635, 0.379], ["La", 0.3298, 0.1091, 0.7702], ["O", 0.2476, 0.7738, 0.5612], ["Hf", 0.447, 0.5139, 0.6037], ["O", 0.0964, 0.9651, 0.7749], ["Hf", 0.7791, 0.959, 0.8173], ["O", 0.6036, 0.2058, 0.3184], ["O", 0.7965, 0.6111, 0.4693], ["O", 0.5976, 0.2792, 0.5462], ["O", 0.8138, 0.5837, 0.7107], ["Hf", 0.8303, 0.7798, 0.4226], ["O", 0.6796, 0.9577, 0.3379], ["O", 0.6474, 0.7606, 0.4546], ["La", 0.1493, 0.6898, 0.9049], ["O", 0.5247, 0.1093, 0.8258], ["O", 0.9837, 0.7295, 0.4029], ["O", 0.8197, 0.7609, 0.5713], ["Hf", 0.2366, 0.6978, 0.7591], ["O", 0.2963, 0.2766, 0.323], ["Hf", 0.9596, 0.5298, 0.6953], ["O", 0.0375, 0.6126, 0.7777], ["La", 0.4335, 0.2196, 0.3807], ["O", 0.7486, 0.3754, 0.8431], ["O", 0.0544, 0.247, 0.3868], ["O", 0.7363, 0.7192, 0.3483], ["O", 0.1566, 0.7044, 0.6826], ["Hf", 0.9101, 0.5253, 0.4361], ["Hf", 0.481, 0.5643, 0.4589], ["Hf", 0.5881, 0.4672, 0.7094], ["O", 0.2784, 0.3294, 0.6215], ["O", 0.0034, 0.4421, 0.8914], ["Hf", 0.3916, 0.943, 0.5086], ["O", 0.0793, 0.8984, 0.6273], ["O", 0.8179, 0.1533, 0.8006], ["O", 0.1264, 0.4329, 0.5469], ["O", 0.3015, 0.6936, 0.8414], ["La", 0.099, 0.2417, 0.486], ["O", 0.2009, 0.4928, 0.761], ["O", 0.0192, 0.7721, 0.8792], ["O", 0.3899, 0.9084, 0.3782], ["La", 0.4334, 0.5709, 0.806], ["Hf", 0.1888, 0.8538, 0.3873], ["Hf", 0.6877, 0.2244, 0.7774], ["O", 0.6108, 0.6217, 0.6555], ["O", 0.653, 0.7585, 0.2544], ["O", 0.5175, 0.4627, 0.4006], ["La", 0.0463, 0.8827, 0.5308], ["O", 0.6802, 0.8975, 0.6302], ["O", 0.1593, 0.7019, 0.3306], ["La", 0.7316, 0.9318, 0.5353], ["O", 0.8708, 0.2013, 0.5172], ["O", 0.5802, 0.028, 0.5425], ["H", 0.6017, 0.7906, 0.2344], ["H", 0.064, 0.646, 0.3227], ["H", 0.5599, 0.1373, 0.2903], ["H", 0.2562, 0.4067, 0.2778], ["H", 0.2913, 0.048, 0.893], ["H", 0.2746, 0.2955, 0.8732], ["H", 0.6754, 0.3336, 0.8694], ["H", 0.9082, 0.4132, 0.885]]}, "definitions": "The barrier for holes is the channel's valence edge less the insulator's, and that for electrons is the insulator's conduction edge less the channel's. By our own rule, the glass's valence edge passes over one filled level for every 20 anions, which in oxides usually puts it 0.2 to 0.7 eV under the highest, and with nitrogen can put it further. Its conduction edge passes over up to as many empty levels that are spread over fewer than ten atoms.", "run_times": ["r²SCAN and HSE06 on the channel in our DFT code, 2 runs (3 to 12 atoms): 24 to 45 s each on 16 vCPUs (AMD EPYC, Intel Xeon).", "melt, quench and vibrations of the glass with PET-MAD, 6 runs (98 atoms): 1,473 to 1,861 s each on 4 vCPUs (AMD EPYC).", "r²SCAN relaxation of the glass in our DFT code, 6 runs (98 atoms): 194 to 507 s each on 16 vCPUs (AMD EPYC, Intel Xeon).", "levels of the glass in our DFT code, once with HSE06 and twice with dielectric-dependent PBE0, 6 runs (98 atoms): 481 to 1,260 s each on 16 vCPUs (AMD EPYC, Intel Xeon).", "melt and quench of the film with PET-MAD, 16 runs (124 atoms): 1,356 to 2,573 s each on 4 vCPUs (AMD EPYC).", "relaxation of the sheet on the film with PET-MAD and D3, 16 runs (160 atoms): 383 to 1,130 s each on 4 vCPUs (AMD EPYC).", "r²SCAN+rVV10 relaxation of the stack in our DFT code, 16 runs (160 atoms): 116 to 248 s each on 16 vCPUs (AMD EPYC, Intel Xeon)."]}